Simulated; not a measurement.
{"property": "how strain changes a hop's barrier", "host": "3C-SiC", "formula": "SiC", "defect": "an interstitial O", "symbol": "O_i", "method": "Plane-wave PAW DFT, in a supercell of 256 sites with one k-point away from Γ, Gaussian smearing of 0.01 eV and no symmetry, at 0 K and without vibrations, dispersion or spin–orbit coupling. The starts are the lowest form and the highest saddle of the lowest path for long-range travel that a search with elastic bands had found in r²SCAN, without strain and with an older build. r²SCAN relaxed the atoms to 0.005 eV/Å without strain, and to 0.01 at each strain of the series. The saddle, to twice those forces, came from a minimum-mode search that tested its curvature and order once but not its ends, and was mostly followed by relaxations across that mode and our own Newton steps along it. HSE06 and PBEsol each moved the atoms again, without strain. Each method has its own lattice and elastic constants, and its cutoff's middle is 570 eV in r²SCAN, 510 eV in HSE06 and 510 eV in PBEsol. Each relaxed cell was searched for lower electronic states. A strained one starts from the unstrained structure and magnetic order, so another form may come lower under strain. Dipoles come from the stress less the perfect supercell's, averaged over the defect's own symmetry.", "known_error": "This kind missed its check against measurements. The main methods missed five measured migration volumes, all small, by 93% of their mean size on average. Only one was in a host with a gap, germanium, where r²SCAN has the right sign but over twice the size. No saddle's anisotropy was checked. A migration volume can depend on the supercell's size, mostly in oxides and Ge. In r²SCAN a larger supercell changed 13 of 77 migration volumes by over 10% and 0.5 Å³, with a median of 19% among those. Ten of them were among the 32 in oxides, and two among the five in Ge.", "definitions": "Strain and stress are positive in tension. The conventional cell's a lies along x and its b in the plane of x and y, and tensors are listed as xx, yy, zz, yz, xz and xy. The elastic dipole is minus the formation energy's slope in the strain, with the atoms' chemical potentials fixed. The relaxation volume is that energy's slope in the pressure, where 1 Å³ is 6.24 meV/GPa. It's the crystal's change of volume at a fixed number of sites. An atom's listed neighbours are only its nearest, and may leave out bonds that are over about a tenth longer. The barrier is the saddle's energy over the lowest form's, which needn't lie beside it, and leaves out the defect's formation. The migration dipole is the saddle's less the mean over the lowest form's orientations, and a positive migration volume means that pressure raises the barrier. Under biaxial strain the crystal is a film on the named plane with a free face, and under uniaxial stress a bar along the named direction with free sides, both by linear elasticity. Slopes are for the printed orientation under each equivalent plane or direction. The series takes at each sign the one that lowers the energy most, as if the defect could turn, and does so for the form and the saddle separately, so it gives the easiest copy of this hop, which needn't be enough for long-range travel. The barrier's slopes hold only while a strain splits the lowest form's orientations by less than kT.", "notes": ["In the search its energy depended noticeably on the supercell's size.", "This charge needn't be the stable one at a given Fermi level."], "host_crystal": {"space_group": "F-43m", "a_b_c_Å": {"r²SCAN": [4.357, 4.357, 4.357], "HSE06": [4.349, 4.349, 4.349], "PBEsol": [4.356, 4.356, 4.356]}, "volume_per_atom_Å3": {"r²SCAN": 10.34, "HSE06": 10.28, "PBEsol": 10.34}, "bulk_modulus_GPa": {"r²SCAN": 226, "HSE06": 232, "PBEsol": 221}, "elastic_constants_in_r²SCAN_GPa": {"C11": 413, "C12": 133, "C44": 260}, "band_gap_eV": {"r²SCAN": 1.72, "HSE06": 2.22, "PBEsol": 1.24}, "gap_under_pressure_meV_per_GPa": {"r²SCAN": -2.8, "HSE06": -2.6, "PBEsol": -4.0}}, "lowest_form": {"charge": 0, "net_spin_μB": 0, "structure_in_r²SCAN": {"point_group_within_0.04_Å": "m", "in_words": "One O lies between the sites, with 1 C at 1.40 Å and 1 Si at 1.58 Å. One C has 1 O at 1.40 Å and 3 Si at 1.84 to 1.86 Å, and lies 0.48 Å from a site of C, which in the perfect crystal has 4 neighbours at a mean 1.89 Å. The host's other largest moves are Si by 0.44 Å.", "nearest_atoms_Å": ["C 0.17 -0.48 -0.48", "O -0.17 0.48 0.48", "Si -1.42 1.16 1.16", "Si -1.18 -1.36 -1.36", "Si 1.10 0.84 -1.40", "Si 1.10 -1.40 0.84"]}, "Bader_charges_and_volumes_in_r²SCAN": "O -1.48 e and 10.0 Å³; C -1.59 e and 12.1 Å³; the perfect host's C -2.89 e and 16.5 Å³; the perfect host's Si +2.89 e and 4.2 Å³", "elastic_dipole_eV": {"r²SCAN": [15.8, 14.0, 14.0, 11.5, -10.1, -10.1], "HSE06": [15.8, 13.9, 13.9, 11.2, -10.0, -10.0], "PBEsol": [15.1, 13.0, 13.0, 10.4, -9.4, -9.4]}, "relaxation_volume_Å3": {"r²SCAN": 10.3, "HSE06": 10.1, "PBEsol": 9.9}}, "saddle": {"charge": 0, "net_spin_μB": 0, "structure_in_r²SCAN": {"point_group_within_0.04_Å": "mm2", "in_words": "One O lies between the sites, with 1 Si at 1.56 Å and 2 C at 1.86 Å. The host's other largest moves are Si by 0.36 Å, C by 0.35 Å and C by 0.35 Å.", "nearest_atoms_Å": ["O 0.00 0.00 0.00", "Si 0.00 0.00 1.56", "C -1.31 1.31 -0.03", "C 1.31 -1.31 -0.03"]}, "Bader_charges_and_volumes_in_r²SCAN": "O -1.26 e and 9.5 Å³", "elastic_dipole_eV": {"r²SCAN": [13.8, 13.8, 18.7, 0.0, 0.0, -9.6], "HSE06": [13.6, 13.6, 18.1, 0.0, 0.0, -9.2], "PBEsol": [12.9, 12.9, 17.4, 0.0, 0.0, -8.4]}, "relaxation_volume_Å3": {"r²SCAN": 10.9, "HSE06": 10.5, "PBEsol": 10.4}}, "hop": {"largest_moves_between_its_ends": "O by (-1.5, 1.5, 0.0) Å", "barrier_eV": {"r²SCAN": 2.84, "HSE06": 3.13, "PBEsol": 2.6}, "migration_dipole_eV": {"r²SCAN": [-0.7, -0.7, 4.1, 0.0, 0.0, -9.6], "HSE06": [-0.9, -0.9, 3.6, 0.0, 0.0, -9.2], "PBEsol": [-0.8, -0.8, 3.7, 0.0, 0.0, -8.4]}, "migration_volume_Å3": {"r²SCAN": 0.6, "HSE06": 0.4, "PBEsol": 0.5}, "slopes_of_the_barrier": {"meV_per_%_of_biaxial_strain": {"(0 0 1)": {"r²SCAN": 41, "HSE06": 43, "PBEsol": 42}, "(0 1 0), (1 0 0)": {"r²SCAN": -38, "HSE06": -33, "PBEsol": -35}}, "meV_per_%_of_strain_under_uniaxial_stress": {"[1 1 0]": {"r²SCAN": 112, "HSE06": 109, "PBEsol": 102}, "[1 -1 0]": {"r²SCAN": -69, "HSE06": -64, "PBEsol": -57}, "[1 0 -1], [0 1 1], [0 1 -1], [1 0 1]": {"r²SCAN": -20, "HSE06": -17, "PBEsol": -18}}}, "classical_rates_with_an_assumed_prefactor_of_1e13_per_s": {"at_400_°C": {"log10_of_hops_per_s": {"r²SCAN": -8.3, "HSE06": -10.5, "PBEsol": -6.4}, "factor_at_1_GPa_of_pressure": {"r²SCAN": 0.94, "HSE06": 0.96, "PBEsol": 0.95}, "range_of_the_methods_in_decades": 4.0}, "at_1000_°C": {"log10_of_hops_per_s": {"r²SCAN": 1.8, "HSE06": 0.6, "PBEsol": 2.7}, "factor_at_1_GPa_of_pressure": {"r²SCAN": 0.97, "HSE06": 0.98, "PBEsol": 0.97}, "range_of_the_methods_in_decades": 2.1}}}, "agreement_of_the_methods": "Each of the defect's volumes and slopes has 3 methods. Of the 8 that aren't close to zero, they agree on every sign, and their range is a median 12% of the largest size. With r²SCAN in a supercell of 512 sites with its own shape and k-point, the migration volume is 0.6 Å³ against 0.6, which differs by 0% of the host's volume per atom. Its dipole's components change by up to 0.0 eV and its principal values by 0.0, of at most 10.4. The barrier there is 2.85 eV against 2.84, a change of 0.5%.", "series_in_r²SCAN": {"hydrostatic_pressure": {"volume_change_%": [-1.5, 0.0, 1.5], "pressure_GPa": [3.51, 0.0, -3.29], "lowest_form": {"change_in_formation_energy_meV": [222, 0, -216], "mean_distance_from_O_to_its_1_nearest_C_Å": [1.395, 1.397, 1.398]}, "saddle": {"change_in_formation_energy_meV": [235, 0, -229], "mean_distance_from_O_to_its_1_nearest_Si_Å": [1.555, 1.558, 1.56]}, "barrier_eV": [2.854, 2.841, 2.828]}, "biaxial_strain_on_(0 0 1)_unless_another_is_named": {"strain_%": [-2.0, -1.0, 0.0, 1.0, 2.0], "stress_GPa": [-9.86, -4.76, 0.0, 4.44, 8.6], "volume_change_per_unit_strain": 1.35, "lowest_form": {"plane": ["(1 0 0)", "(1 0 0)", null, "(0 0 1)", "(0 0 1)"], "change_in_formation_energy_meV": [361, 179, 0, -207, -412], "mean_distance_from_O_to_its_1_nearest_C_Å": [1.394, 1.395, 1.397, 1.4, 1.402]}, "saddle": {"plane": ["(0 0 1)", "(0 0 1)", null, "(0 1 0)", "(0 1 0)"], "change_in_formation_energy_meV": [318, 158, 0, -236, -474], "mean_distance_from_O_to_its_1_nearest_Si_Å": [1.559, 1.558, 1.558, 1.562, 1.565]}, "barrier_eV": [2.799, 2.82, 2.841, 2.812, 2.779]}, "uniaxial_stress_along_[1 1 0]_unless_another_is_named": {"strain_%": [-1.0, 0.0, 1.0], "stress_GPa": [-5.02, 0.0, 4.75], "volume_change_per_unit_strain": 0.72, "lowest_form": {"direction": ["[0 1 -1]", null, "[1 -1 0]"], "change_in_formation_energy_meV": [-15, 0, -204], "mean_distance_from_O_to_its_1_nearest_C_Å": [1.397, 1.397, 1.396]}, "saddle": {"direction": ["[1 1 0]", null, "[1 -1 0]"], "change_in_formation_energy_meV": [-8, 0, -172], "mean_distance_from_O_to_its_1_nearest_Si_Å": [1.557, 1.558, 1.557]}, "barrier_eV": [2.848, 2.841, 2.874]}}, "run_times": ["r²SCAN relaxation and search for lower states of the perfect supercell, in the DFT code (256 atoms): 160 s on 8 vCPUs (AMD EPYC).", "r²SCAN relaxation and search for lower states, in the DFT code (257 atoms): 671 s on 8 vCPUs (Intel Xeon).", "r²SCAN relaxations and searches for lower states under strain of the perfect supercell, in the DFT code, 7 runs (256 atoms): 246 to 801 s each on 8 vCPUs (AMD EPYC).", "r²SCAN relaxations and searches for lower states under strain, in the DFT code (257 atoms): 1,386 s on 8 vCPUs (AMD EPYC).", "r²SCAN saddle search and search for lower states, in the DFT code (257 atoms): 1,002 s on 8 vCPUs (AMD EPYC).", "r²SCAN saddle searches and searches for lower states under strain, in the DFT code (257 atoms): 4,239 s on 8 vCPUs (Intel Xeon).", "HSE06 relaxation and search for lower states of the perfect supercell, in the DFT code (256 atoms): 37 s on one H200.", "HSE06 relaxation and search for lower states, in the DFT code (257 atoms): 33 s on one H200.", "HSE06 saddle search and search for lower states, in the DFT code (257 atoms): 39 s on one H200.", "PBEsol relaxation and search for lower states of the perfect supercell, in the DFT code (256 atoms): 87 s on 8 vCPUs (AMD EPYC).", "PBEsol relaxation and search for lower states, in the DFT code (257 atoms): 295 s on 8 vCPUs (Intel Xeon).", "PBEsol saddle search and search for lower states, in the DFT code (257 atoms): 116 s on 8 vCPUs (AMD EPYC).", "r²SCAN relaxation and search for lower states of the perfect supercell, in the DFT code (512 atoms): 205 s on 32 vCPUs (AMD EPYC).", "r²SCAN relaxation and search for lower states, in the DFT code (513 atoms): 335 s on 32 vCPUs (Intel Xeon).", "r²SCAN saddle search and search for lower states, in the DFT code (513 atoms): 441 s on 32 vCPUs (Intel Xeon)."]}